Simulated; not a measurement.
{"formula": "Na2BeCl4", "space_group": "Pnma", "property": "orbital make-up of the electronic states", "method": {"name": "r²SCAN, with Löwdin's projections of the states", "program": "our DFT code", "known_error": "In our tests on 61 crystals, our DFT code and VASP agreed within 0.05 eV on a centre and 1 point on a share nine times in ten, but another choice of orbitals often changes a share by 10 to 60% of itself, and typically moves a centre by 0.1 eV, or by 0.3 for an early metal's d and 0.7 for a metal's p."}, "notes": ["Our DFT code projects the states on free atoms' orbitals, made orthogonal by Löwdin's method, and our own script averages over energy, so counts and shares are approximate.", "A shell's centre is the mean energy of the middle 80% of its filled states, over all its element's atoms, and its marks are the means around their 10% and 90% points. Its count includes its share of the bonds, so a formally empty shell has one too.", "Energies are from the valence-band top, and states are counted down to −17 eV. A shell may have gaps between its marks, so its centre is a mean and needn't be a level. Weight in a distant band can pull a mark far out, and the centre too.", "The shares of the highest filled and the lowest empty state are means over any states that are degenerate with them. Those within 0.3 eV can differ, since a flatter band nearby can outweigh that state.", "The remaining notes are on the crystal's structure and ground state.", "The gap of a halide in r²SCAN is typically 25 to 35% too narrow, by our tests."], "caution": "Some of these results are doubtful; see the notes after them.", "structure": {"cell": {"a": 13.324, "b": 8.038, "c": 6.088}, "sites": [["Na", "4a", 0, 0, 0], ["Na", "4c", 0.2274, 0.25, 0.4817], ["Be", "4c", 0.4074, 0.25, 0.9037], ["Cl", "4c", 0.0511, 0.25, 0.7181], ["Cl", "4c", 0.4078, 0.25, 0.2351], ["Cl", "8d", 0.164, 0.5462, 0.2771]], "relaxed_in": "r²SCAN", "starting_structure": "a calculated one from the Materials Project"}, "values": {"filled_shells": {"Cl 3p": {"electrons_per_atom": 5.5, "centre_eV": -1.1, "lower_mark_eV": -2.7, "upper_mark_eV": -0.2}}, "shares_within_0.3_eV_of_the_valence_band_top_percent": {"Cl 3p": 99, "the rest": 1}, "shares_within_0.3_eV_of_the_conduction_band_bottom_percent": {"Cl 3p": 2, "the rest": 98}, "shares_of_the_highest_filled_state_percent": {"Cl 3p": 100}, "shares_of_the_lowest_empty_state_percent": {"the rest": 100}}, "ground_state": {"method": "r²SCAN", "program": "our DFT code", "energy_above_hull_meV_per_atom": 0, "magnetic_order": "none"}, "notes_on_the_results": {"notes": ["The rest of the states lies in shells that aren't named, such as most elements' outer s, or in no orbital, as between the atoms. At the conduction-band bottom it is so large that the named shells are a poor description. Most metals' empty p shells aren't projected on, so their neighbours' counts and shares take in part of that weight."]}, "run_times": {"this_property": ["Our DFT code, r²SCAN single point with density of states (28 atoms, 36 k-points, 315-point k-mesh for the density of states): 73 s on 16 vCPUs (Intel Xeon)."]}}